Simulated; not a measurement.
{"property": "capture of carriers at a defect's level", "host": "monoclinic HfO₂", "formula": "HfO2", "space_group": "P2_1/c", "defect": "C on a site of O next to Sr on a site of Hf", "symbol": "C_O–Sr_Hf", "level": "(-1/-2)", "lies_on": "site 2 of O's 2 kinds (3 Hf at a mean 2.08 Å in the crystal)", "method": "Every value is calculated by DFT, and not measured, in our plane-wave PAW DFT code. Each is under its method's name: the screened hybrid HSE06; DD-r²SCAN, which is r²SCAN with a share of 1/ε∞ = 0.22 of unscreened exact exchange; the middle-range hybrid HISS; or plain r²SCAN, whose gap is too narrow. The cell has 144 sites, on r²SCAN's lattice, with one mean-value k-point and smooth cutoffs centred on 510 eV (HSE06 and HISS) and 540 eV (DD-r²SCAN and r²SCAN). Each charge's start came from a search of many sites, shapes and spins in r²SCAN and HSE06, on an earlier build. HSE06 relaxed those starts. To find two states that a downhill path joins, one charge's structure is then given the other charge and relaxed. Each method relaxed both states at those spins, and followed each along the line through the minima, with closed shells kept unpolarised. Lower electronic states were searched for at both minima's structures, and not at the other points. The points take a looser SCF tolerance than the default, which moved a test's energy by under 0.2 meV. Where the carrier leaves its orbital on the defect, the difference of the two curves is extended as a straight line. Levels have Kumagai and Oba's correction (Phys. Rev. B 89, 195205), and count from that method's own band edges. The ions beyond the cell are added, as a second vibration that a point charge displaces, to the relaxation energies, Huang–Rhys factors, light, barriers and cross-sections. Cross-sections follow Alkauskas, Yan and Van de Walle (Phys. Rev. B 90, 075202), on each method's anharmonic curves. All take HSE06's electron–phonon coupling with the bands within 26 meV of the edge, uncorrected for the cell's charge, and a point charge's Sommerfeld factor at HSE06's harmonic mean mass. That analysis is by our own code. There is no spin–orbit coupling, dispersion term, vibrational entropy or narrowing of the gap by vibrations.", "lab_check": {"result": "This kind missed most of the marks that were set before it was compared with measurements. Only its levels passed. The figures are HSE06's, mostly for Si, Ge and GaN, and no gate oxide or silicon nitride was checked.", "levels": "Passed in HSE06 and DD-r²SCAN, and missed in the other two. 55 of 57 were found, and missed by 0.13 eV on average (10% of the gap), and by up to 0.67. DD-r²SCAN's missed by 0.13, HISS's by 0.18 and r²SCAN's by 0.28. Differences within a host missed by 0.14 eV, which is 90% of their mean size, though those over 0.2 eV had the right sign in 93% of pairs. The only three in oxides (Ga₂O₃ and ZnO) were all about 0.4 eV too shallow (34 to 71% of their depth). HSE06's gaps of GaN and AlN are 8% too narrow, and the other hybrids' 5 to 16% too wide. Oxides' gaps may be further off.", "relaxation_energies": "Missed. 20 were too large by 0.17 eV on average (53% of the measured mean), as an offset and not a factor, and the other hybrids' were larger still. In GaN about 0.07 eV of that comes from how the measured ones are defined. Changes within a host were good to 28%, and those over 0.1 eV had the right sign in 96% of pairs. Ten phonon energies were 37% too low, largely as they leave out the ions beyond the cell.", "light": "Missed. All 16 energies were too low, by 0.45 eV on average (17%; DD-r²SCAN's missed by 12% and HISS's by 11%) and by up to 1.3 in ZnO, though changes over 0.2 eV within a host all had the right sign. Ten widths in GaN were within 11% on average, but their order was unreliable.", "cross_sections": "Missed badly. 30 of 44 got a value. The 16 that release under three times their relaxation energy were off by a median factor of 10, and by up to 10⁵. The other 14 were off by a median factor of about 6,000, and by up to 10¹⁰ or more, nearly all too low, as were all 7 at attractive centres.", "barriers": "Missed. The cross-sections' own had a value for only 11, which missed by 0.02 eV on average, or as much as their size. Of the 16 classical barriers on the curves, 8 were under 0.1 eV, and the rest were 0.12 to 2.3 eV. So a high barrier or a small cross-section here doesn't show that the real capture is slow."}, "known_error": "A random sample, of 69 levels of 25 defects, was repeated in HSE06 in a cell about twice as large, at one k-point. In gaps over 2 eV the levels moved by 0.3% of the gap on average, the relaxation energies by 1.5% of their mean and the barriers by 5% of theirs. In narrower gaps those were 1.3%, 7% and 27%, the last mostly in a few cases. Cross-sections typically moved under twofold, but at worst by over 10⁵ (in Ge). By the later, fuller set of those repeats, about one in nine distances between the minima, and one in seven Huang–Rhys factors, moved by 10% or more. Searching 26 crossings in all coordinates changed their barriers by about 20% of their mean, and lowered 5 by over 0.1 eV. In a small cell, VASP's HSE06 repeated 172 sums of the two relaxation energies to 0.3% of their mean in the wider gaps, and to 0.5% in the narrower. In one more it ended in another electronic state, and was 55% higher. A barrier that rests on an extended curve is rough. Searching 61 defects again, with three times the random moves, found a lower state at 7 of their 183 stable charges (4%).", "definitions": "Q is the mass-weighted distance along the straight line from the higher charge's minimum (x = 0) to the lower's (x = 1). A charge's relaxation energy is its energy at the other's structure above its own minimum. Its phonon energy is from the cell's curvature along Q about that minimum, and its Huang–Rhys factor counts the phonons in its relaxation. A barrier on the curves is the least classical energy at which the two states meet, with the carrier at its band's edge. Tunnelling or a crossing off the line can make a real activation energy far lower, and a repulsive centre's field adds to it. Marcus's is (released − λ)²/4λ, for the mean relaxation energy λ, where the two are within twofold. A capture is inverted if it releases more than the final charge's relaxation energy. Light's energies are vertical ones, between the level and that band's edge. They're given where they lie in the gap and both charges keep the carrier on the defect, and don't show that it glows. A width is at half height, for a Gaussian. It takes one vibration along the line for all those in the cell, and so is narrower than they would give wherever soft and stiff ones both take part. A cross-section is for direct capture by many phonons alone, into one final structure, and is the coefficient over √(3kT/m), with the density-of-states mass. It leaves out capture through excited or hydrogen-like states, other vibrations, Auger capture and light, so a real one can be far larger. The carrier is taken to be in its band, though many oxides trap holes by themselves. A host's atom between the sites, with an empty site beside it, has sometimes just swung aside by about 1 Å, with its bonds whole. A small v is a vacancy.", "notes_with_values_in_HSE06_unless_they_name_another_method": ["In this host HSE06 traps a hole with no defect, about 0.11 eV from its band's edge. So a defect binds one only by as much as its level is deeper than that.", "Some of these results are doubtful; see the notes after them."], "band_gap_eV": {"HSE06": 5.72, "DD-r²SCAN": 6.58, "HISS": 6.58, "r²SCAN": 4.59}, "level_above_valence_band_eV": {"HSE06": 3.56, "DD-r²SCAN": 4.1, "HISS": 4.27, "r²SCAN": 2.8}, "distance_between_the_minima_u½Å": {"HSE06": 3.76, "DD-r²SCAN": 3.66, "HISS": 3.77, "r²SCAN": 4.03}, "longest_move_of_an_atom_Å": {"HSE06": 0.27, "DD-r²SCAN": 0.25, "HISS": 0.27, "r²SCAN": 0.3}, "part_of_each_relaxation_energy_from_ions_beyond_the_cell_eV": 0.28, "states": [{"charge": -1, "net_spin_μB": 1, "structure_in_HSE06": "One C lies between the sites, with 1 O at 1.44 Å, 3 Hf at 2.13 to 2.70 Å and 1 Sr at 2.74 Å. One Sr lies 0.38 Å from a 7-fold site of Hf, with 6 O at 2.27 to 2.64 Å and 1 C at 2.74 Å. A 3-fold site of O is empty, 1.11 Å from the C and 1.69 Å from the Sr. Those two atoms are 2.74 Å apart.", "relaxation_energy_eV": {"HSE06": 1.24, "DD-r²SCAN": 1.27, "HISS": 1.34, "r²SCAN": 1.17}, "phonon_energy_meV": {"HSE06": 24, "DD-r²SCAN": 25, "HISS": 25, "r²SCAN": 23}, "Huang_Rhys_factor": {"HSE06": 43.0, "DD-r²SCAN": 43.0, "HISS": 45.0, "r²SCAN": 43.0}}, {"charge": -2, "net_spin_μB": 0, "structure_in_HSE06": "One C lies between the sites, with 1 O at 1.58 Å, 3 Hf at 2.08 to 2.39 Å and 1 Sr at 2.65 Å. One Sr lies 0.40 Å from a 7-fold site of Hf, with 6 O at 2.27 to 2.65 Å and 1 C at 2.65 Å. A 3-fold site of O is empty, 1.09 Å from the C and 1.67 Å from the Sr. Those two atoms are 2.65 Å apart.", "relaxation_energy_eV": {"HSE06": 1.16, "DD-r²SCAN": 1.19, "HISS": 1.25, "r²SCAN": 1.09}, "phonon_energy_meV": {"HSE06": 24, "DD-r²SCAN": 25, "HISS": 25, "r²SCAN": 21}, "Huang_Rhys_factor": {"HSE06": 40.0, "DD-r²SCAN": 40.0, "HISS": 42.0, "r²SCAN": 41.0}}], "electron_capture": {"reaction": "C_O–Sr_Hf(-1) + e⁻ → C_O–Sr_Hf(-2)", "centre": "repulsive", "energy_released_eV": {"HSE06": 2.16, "DD-r²SCAN": 2.48, "HISS": 2.31, "r²SCAN": 1.78}, "Marcus's_barrier_eV": {"HSE06": 0.19, "DD-r²SCAN": 0.32, "HISS": 0.2, "r²SCAN": 0.09}, "emitted_light_eV": {"HSE06": 1.0, "DD-r²SCAN": 1.29, "HISS": 1.05, "r²SCAN": 0.69}, "its_width_at_0_K_eV": {"HSE06": 0.48, "DD-r²SCAN": 0.49, "HISS": 0.49, "r²SCAN": 0.46}, "absorbed_light_that_frees_the_carrier_eV": {"HSE06": 3.4, "DD-r²SCAN": 3.75, "HISS": 3.65, "r²SCAN": 2.96}, "direct_multiphonon_cross_section_at_300_K_cm²": {"HSE06": 2e-19, "DD-r²SCAN": 5.1e-21, "HISS": 1.3e-19, "r²SCAN": 4.4e-18}, "its_range_among_the_hybrids_in_decades": 1.6, "in_HSE06": {"coupling_eV_per_u½Å": 0.018, "coupling_taken_at": "C_O–Sr_Hf(-2)", "Sommerfeld_factor_at_300_K": 0.009, "coefficient_at_300_K_cm³_per_s": 1.9e-12, "cross_section_cm²": {"150 K": 1.1e-20, "450 K": 1.3e-18}, "its_activation_energy_near_300_K_eV": 0.12}}, "hole_capture": {"reaction": "C_O–Sr_Hf(-2) + h⁺ → C_O–Sr_Hf(-1)", "centre": "attractive", "energy_released_eV": {"HSE06": 3.56, "DD-r²SCAN": 4.1, "HISS": 4.27, "r²SCAN": 2.8}, "barrier_rests_on_an_extended_curve_in": "HSE06, DD-r²SCAN and HISS", "Marcus's_barrier_eV": {"HSE06": 1.16, "DD-r²SCAN": 1.67, "HISS": 1.7, "r²SCAN": 0.62}, "emitted_light_eV": {"HSE06": 2.32, "DD-r²SCAN": 2.83, "HISS": 2.93, "r²SCAN": 1.63}, "its_width_at_0_K_eV": {"HSE06": 0.5, "DD-r²SCAN": 0.51, "HISS": 0.52, "r²SCAN": 0.48}, "absorbed_light_that_frees_the_carrier_eV": {"HSE06": 4.72, "DD-r²SCAN": 5.29, "HISS": 5.52, "r²SCAN": 3.9}, "doubts_on_the_cross_section": "An attractive centre often captures much faster through its hydrogen-like states.", "direct_multiphonon_cross_section_at_300_K_cm²": {"HSE06": "under 1e-24", "DD-r²SCAN": "under 1e-24", "HISS": "under 1e-24", "r²SCAN": 2.5e-20}, "in_HSE06": {"coupling_eV_per_u½Å": 0.0082, "coupling_taken_at": "C_O–Sr_Hf(-1)", "Sommerfeld_factor_at_300_K": 30.0}}, "agreement_between_methods": {"the_level_lies": {"in the gap's upper half": "HSE06, DD-r²SCAN, HISS and r²SCAN"}, "the_lower_barrier_on_the_curves_is": {"the electron's": "HSE06, DD-r²SCAN, HISS and r²SCAN"}, "the_electron's_capture_is": {"inverted": "HSE06, DD-r²SCAN, HISS and r²SCAN"}, "the_hole's_capture_is": {"inverted": "HSE06, DD-r²SCAN, HISS and r²SCAN"}, "range_of_λ_among_the_hybrids_as_percent_of_its_mean": 8}, "atoms_in_HSE06": {"orbital_that_takes_the_carrier": "By Löwdin's projections at x = 0.5 and one k-point, which can make like atoms differ, it has 55% on C1 (mostly p), 9% on Hf3 (mostly d), 9% on Hf1 (mostly d) and 6% on O1 (mostly p), and 2% on the half of the atoms that is furthest from the defect.", "bonds_and_near_distances_that_change_most_Å_from_-1_to_-2": ["Hf3–C1 2.698 → 2.385", "Hf1–O1 2.810 → 2.606", "O1–C1 1.443 → 1.582", "Hf3–O10 2.035 → 2.143", "C1–Sr1 2.741 → 2.645", "Hf3–O1 2.229 → 2.135"], "columns": "atom | place at x = 0, in Å from the defect's middle | move to x = 1, in Å | moments at x = 0 and 1, in μB | Bader charges likewise", "nearest_atoms": ["C1 | -1.17 -0.39 -0.32 | -0.03 0.22 0.15 | 0.54 0.00 | -0.59 -1.10", "Sr1 | 1.30 0.62 0.31 | -0.02 0.00 0.01 | 0.02 0.00 | 1.60 1.59", "O1 | -2.40 -0.52 -1.06 | -0.05 -0.10 0.04 | 0.10 0.00 | -1.27 -1.24", "Hf1 | -1.28 -2.03 1.03 | -0.03 0.10 -0.11 | 0.08 0.00 | 2.62 2.59", "Hf2 | -0.79 0.51 -2.21 | -0.04 -0.03 0.08 | 0.03 0.00 | 2.59 2.57", "O2 | 0.37 2.56 1.03 | 0.01 0.03 -0.01 | 0.00 0.00 | -1.35 -1.35", "O3 | 2.38 -0.77 1.85 | 0.00 0.00 0.00 | 0.00 0.00 | -1.40 -1.40", "O4 | 0.85 1.50 -1.87 | -0.02 -0.01 0.01 | 0.00 0.00 | -1.35 -1.35", "O5 | 2.79 -0.84 -0.96 | 0.00 0.00 0.00 | 0.00 0.00 | -1.40 -1.40", "O6 | 2.77 1.95 2.00 | 0.00 0.00 0.00 | 0.00 0.00 | -1.40 -1.40", "O7 | -1.98 2.08 -0.74 | -0.04 0.13 -0.04 | 0.03 0.00 | -1.40 -1.39", "O8 | 3.24 2.02 -0.79 | 0.00 -0.01 0.00 | 0.00 0.00 | -1.40 -1.40", "Hf3 | -3.47 0.88 0.30 | 0.15 -0.05 -0.03 | 0.06 0.00 | 2.75 2.69", "O9 | -2.90 -0.69 1.76 | -0.05 -0.01 0.05 | 0.03 0.00 | -1.42 -1.42", "O10 | -4.68 2.35 1.00 | 0.04 0.00 -0.01 | 0.00 0.00 | -1.36 -1.37"]}, "curves_in_HSE06": {"columns": "x | Q in u½Å | the cell's energy in eV above its own minimum, of C_O–Sr_Hf(-1) | of C_O–Sr_Hf(-2). Brackets mark a point that the curve leaves out, as one charge's electrons are changing their state there or before it, and a dash one that wasn't obtained.", "points": ["-1.57 | -5.91 | 2.606 | (5.333)", "-1.16 | -4.37 | 1.405 | 3.875", "-0.77 | -2.89 | 0.605 | 2.651", "-0.38 | -1.42 | 0.145 | 1.640", "0.00 | 0.00 | 0.000 | 0.879", "0.25 | 0.94 | 0.061 | 0.502", "0.50 | 1.88 | 0.243 | 0.227", "0.75 | 2.82 | 0.542 | 0.058", "1.00 | 3.76 | 0.954 | 0.000", "1.39 | 5.23 | 1.816 | 0.154", "1.76 | 6.63 | 2.888 | 0.625", "2.11 | 7.95 | (4.167) | 1.427", "2.46 | 9.26 | – | 2.628"]}, "host_crystal": {"primitive_cell_Å": ["5.1136 0.0000 -0.0068", "0.0000 5.1816 0.0000", "-0.8647 0.0000 5.2237"], "supercell_matrix": [[-1, 2, -1], [1, 2, 1], [2, -1, -1]], "nearest_image_Å": 12.4, "means_over_directions_in_r²SCAN": {"optical_permittivity": 4.55, "static_permittivity": 17.6, "mean_longitudinal_optical_phonon_meV": 83}, "masses_of_one_band_and_valley_in_HSE06": {"electron": {"density_of_states": 1.6, "harmonic_mean": 1.3}, "hole": {"density_of_states": 3.1, "harmonic_mean": 2.7}}}, "notes_on_the_results": {"notes_with_values_in_HSE06_unless_they_name_another_method": ["This C_O–Sr_Hf(-1) lies 0.10 eV above the lowest that was found at that charge, and so is metastable. The level between the two charges' lowest states is at 3.66 eV from the valence band's edge.", "In C_O–Sr_Hf(-1), C has left its site.", "In C_O–Sr_Hf(-2), C has left its site."]}, "run_times": ["HSE06 relaxation and search for lower electronic states in our DFT code, 4 runs (144 atoms): 31 to 48 s each on one H100.", "HSE06 in our DFT code: both charges' relaxations, the points of both curves, and the searches for lower electronic states (144 atoms): 247 s on one H100.", "HSE06 relaxation of the perfect supercell, and band edges in the primitive cell, in our DFT code (144 atoms): 19 s on one H200.", "HSE06 electron–phonon couplings with the band edges in our DFT code (144 atoms): 180 s on one H100.", "DD-r²SCAN in our DFT code: both charges' relaxations, the points of both curves, and the searches for lower electronic states (144 atoms): 312 s on one H100.", "DD-r²SCAN relaxation of the perfect supercell, and band edges in the primitive cell, in our DFT code (144 atoms): 17 s on one H200.", "HISS in our DFT code: both charges' relaxations, the points of both curves, and the searches for lower electronic states (144 atoms): 325 s on one H100.", "HISS relaxation of the perfect supercell, and band edges in the primitive cell, in our DFT code (144 atoms): 49 s on one H200.", "r²SCAN in our DFT code: both charges' relaxations, the points of both curves, and the searches for lower electronic states (144 atoms): 1,483 s on 32 vCPUs (AMD EPYC 9755).", "r²SCAN relaxation of the perfect supercell, and band edges in the primitive cell, in our DFT code (144 atoms): 20 s on 32 vCPUs (AMD EPYC)."]}